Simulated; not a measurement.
{"material": "amorphous Sb₂₉Ge₂₀Si₂₀Te₃₁", "nominal_atomic_percent": {"Ge": 20.0, "Sb": 29.0, "Si": 20.0, "Te": 31.0}, "how_its_cells_were_made": "A learned potential (a NEP) cooled 6 melts of about 99 atoms (starting temperature 1200 K) at 0.7 K/ps, under 0.3 GPa, and another, PET-MAD, annealed them. VASP, in r²SCAN+rVV10 without spin, then relaxed each glass's atoms and volume at 0 K. The melts were cooled under a load, which was chosen to bring six trial glasses near their measured densities. So fast a quench leaves more disorder than a real glass has, and the composition may really crystallise or unmix.", "cells": 6, "density": {"method": "The volume that VASP's r²SCAN+rVV10 gave after the learned potential's quench.", "known_error": "It was about 4% under the measured density in 32 chalcogenide glasses and films.", "g_per_cm3": 5.15}, "thermal_conductivity": {"method": "Calculated by the harmonic theory of Allen and Feldman, in r²SCAN+rVV10 without spin, by our plane-wave PAW DFT code. That relaxed each cell's atoms again at its volume, to 0.003 eV/Å, and found its force constants by perturbation theory, at 300 eV and Γ. They were interpolated to 4×4×4 wavevectors, with the long-ranged forces of the Born charges. Those forces are left out in cells 1, 2, 4, 5 and 6, where the filled and empty levels at that k-point, which may be a defect's, lie within 0.5 eV, and the levels there are smeared by 0.05 eV. A mode's diffusivity sums its couplings to the others by the heat flux, and we gave that sum's delta function a Gaussian's standard deviation of 0.37 to 0.41 meV, which is four spacings of the lower half of the modes. The modes have Bose–Einstein statistics, and the structure is frozen at every temperature. Anharmonicity, the long free paths of sound waves, any electrons' heat and a film's interfaces are left out.", "known_error": "It usually reads low, and it failed its check on changes. For about 35 chalcogenide glasses and films at room temperature, it gave a median of about 0.75 of the measured value, and 0.6 to 1.15 for eight in ten. Most bulk selenides read about 0.7, as did Ge₂Sb₂Te₅, the best-measured film, while one laboratory's films and two Te-rich glasses mostly read high. It followed the changes among bulk Ge–Ga–Se glasses, but among like tellurides it did worse than assuming none. Other temperatures are unchecked, and many such glasses soften or crystallise below 600 K.", "numerical_tests": "In tests on about ten chalcogenide cells, another k-point moved the value at 300 K by up to 4%, and the recommended 500 eV by about 1% at most. Leaving out the Born charges' forces lowered it by 2 to 6%. VASP's force constants, with our own sum, gave 7% more in one cell. Twice the atoms moved GeSe₂'s by −1 ± 3%.", "cautions": ["Some of these results are doubtful; see the notes after them."], "at_300_k_w_per_m_k": 0.146, "its_standard_error_over_the_cells": 0.003, "by_cell_at_300_k_w_per_m_k": {"1": 0.157, "2": 0.147, "3": 0.148, "4": 0.133, "5": 0.147, "6": 0.144}, "thermal_diffusivity_at_300_k_mm2_per_s": 0.115, "by_temperature_w_per_m_k": {"100 K": 0.135, "150 K": 0.141, "200 K": 0.144, "250 K": 0.145, "300 K": 0.146, "400 K": 0.147, "500 K": 0.147, "600 K": 0.147}, "notes_on_the_results": {"cautions": ["In cell 5, some interpolated modes away from Γ are imaginary, and are left out.", "Cell 5: It had an imaginary mode of 7.9 cm⁻¹ at Γ, and was pushed along that and relaxed again."]}}, "minimum_thermal_conductivity": {"method": "Cahill and Pohl's formula, for comparison, with the speeds of sound from Voigt's averages of VASP's r²SCAN+rVV10 elastic constants. For those a learned potential proposed how the ions follow a strain.", "known_error": "It reads high. For about 35 chalcogenides, the value at 300 K was a median 1.3 times the measured one, and 1.1 to 2.1 for eight in ten. Such cells' Young's moduli average about 14% under the measured ones, so the speeds are probably a little low.", "longitudinal_and_transverse_speeds_km_per_s": [2.86, 1.63], "at_300_k_w_per_m_k": 0.34, "at_high_temperature_w_per_m_k": 0.35}, "thermodynamics": {"method": "Our harmonic sums over the same r²SCAN+rVV10 modes of our DFT code, at constant volume.", "known_error": "They weren't checked against measurements. They leave out anharmonicity, expansion, the glass transition and the configurational entropy.", "heat_capacity_j_per_g_k": {"100 K": 0.181, "150 K": 0.213, "200 K": 0.231, "250 K": 0.24, "300 K": 0.247, "400 K": 0.253, "500 K": 0.256, "600 K": 0.258}, "vibrational_entropy_at_300_k_j_per_k_and_mole_of_atoms": 40.9, "zero_point_energy_mev_per_atom": 28.2}, "vibrations": {"method": "Our sums over the same harmonic r²SCAN+rVV10 modes and Allen–Feldman diffusivities of our DFT code, with the cells pooled. A participation ratio is 1 where all atoms share a mode's energy equally.", "known_error": "They weren't checked against measurements. In four cells of various glasses, VASP's wavenumbers agreed within about 5 cm⁻¹ (root mean square). So small a cell describes the lowest band poorly, and overstates a localised mode's participation ratio.", "columns": ["per cent of the modes", "their mean diffusivity in mm²/s", "per cent of the conductivity at 300 K", "their mean participation ratio at Γ", "per cent of the infrared intensity at Γ, by the Born charges of cell 3"], "by_wavenumber_per_cm": {"0 to 50": [15.4, 0.31, 44.3, 0.35, 7.0], "50 to 100": [29.6, 0.16, 43.6, 0.38, 18.7], "100 to 150": [14.9, 0.055, 7.5, 0.22, 14.3], "150 to 200": [14.1, 0.024, 3.0, 0.13, 12.5], "200 to 250": [7.6, 0.012, 0.8, 0.08, 7.0], "250 to 300": [3.0, 0.005, 0.1, 0.05, 5.7], "300 to 350": [6.6, 0.009, 0.4, 0.05, 17.5], "350 to 400": [4.9, 0.007, 0.3, 0.04, 14.3], "400 to 450": [1.9, 0.003, 0.0, 0.05, 1.2], "450 to 500": [1.8, 0.003, 0.0, 0.04, 1.7], "500 to 550": [0.1, 0.0, 0.0, 0.03, 0.0]}}, "run_times": ["r²SCAN+rVV10 relaxation, perturbation theory and Allen–Feldman sums in our DFT code, 5 runs (96 to 102 atoms): 781 to 1,898 s each on 16 vCPUs (AMD EPYC).", "r²SCAN+rVV10 relaxation, perturbation theory with a field and Allen–Feldman sums in our DFT code (102 atoms): 1,170 s on 16 vCPUs (AMD EPYC)."]}